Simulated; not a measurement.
{"formula": "ReC2O2I2", "space_group": "R-3", "property": "band gap", "method": {"name": "HSE06, without phonons or spin–orbit coupling", "program": "dft", "known_error": "In our one test on a magnet of a 4d or 5d metal HSE06's gap was about 2 eV wider than the measured one, and in 44 magnetic insulators of 3d metals it missed by 0.7 eV on average."}, "notes": ["Whether the gap is direct is judged in the zone of the magnetic cell, which is twice as large as the crystal's primitive cell and folds its bands.", "Spin–orbit coupling, which is left out, may change this gap.", "The remaining notes are on the crystal's structure and ground state.", "The magnetic orders were compared without spin–orbit coupling, which is strong on Re, and can change which is lowest.", "r²SCAN+rVV10 can choose the wrong magnetic order, or give one to a crystal that really has none."], "caution": "The crystal's structure or ground state is in some doubt; see the notes after the results.", "structure": {"cell": {"a": 6.9, "c": 36.274}, "sites": [["Re", "3a", 0, 0, 0], ["Re", "6c", 0, 0, 0.0946], ["C", "18f", 0.0132, 0.2379, 0.8769], ["O", "18f", 0.0248, 0.3882, 0.8612], ["I", "18f", 0.0035, 0.3195, 0.0448]], "relaxed_in": "r²SCAN+rVV10", "starting_structure": "a measured one from the Crystallography Open Database"}, "values": {"band_gap_eV": 1.72, "gap_type": "indirect", "least_direct_gap_eV": 1.83, "band_gap_with_spin_orbit_eV": null}, "ground_state": {"method": "r²SCAN+rVV10", "program": "dft", "energy_above_hull_meV_per_atom": 185, "band_gap_eV": 1.02, "band_gap_with_spin_orbit_eV": 0.85, "magnetic_order": "antiferromagnetic"}, "notes_on_the_results": {"notes": ["HSE06 with spin–orbit coupling isn't set up here for magnets. The change that the coupling makes in r²SCAN+rVV10 would leave a gap of 1.54 eV, but what it does to this partly filled shell there needn't hold in HSE06.", "The remaining notes are on the crystal's structure and ground state.", "A non-collinear magnetic order, of which none was calculated, is likely to be lower.", "The ground state's band edges weren't searched for again with spin–orbit coupling, so its gap with that may be too wide."]}, "run_times": {"this_property": ["HSE06 single point with band energies (42 atoms, 6 k-points, bands at 8 k-points, spin-polarised): 3.5 min on 32 vCPUs (Intel Xeon)."]}}